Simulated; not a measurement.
{"formula": "RbBa2MnCl8", "space_group": "P-1", "property": "band gap", "method": {"name": "HSE06, without phonons or spin–orbit coupling", "program": "dft", "known_error": "In our tests on 44 magnetic insulators of 3d metals, HSE06 missed the measured gap, mostly an edge of absorption, by 0.7 eV on average, and was usually too wide."}, "notes": ["The least direct gap is taken within one spin.", "HSE06's band edges were sought on its k-mesh, at points where the ground state's bands lie at or near their edges, and where its own levels pointed to a narrower gap. So a place that symmetry doesn't fix is usually taken from those bands, and is only rough.", "Coordinates of k are in the reciprocal axes of the conventional cell.", "The remaining notes are on the crystal's structure and ground state.", "r²SCAN+U+rVV10 can choose the wrong magnetic order, or give one to a crystal that really has none."], "caution": "The crystal's structure or ground state is in some doubt; see the notes after the results.", "structure": {"cell": {"a": 6.396, "b": 6.748, "c": 8.682, "alpha": 108.19, "beta": 92.52, "gamma": 96.84}, "sites": [["Rb", "1a", 0, 0, 0], ["Ba", "2i", 0.4767, 0.6266, 0.2832], ["Mn", "1b", 0, 0, 0.5], ["Cl", "2i", 0.0093, 0.2825, 0.7413], ["Cl", "2i", 0.2405, 0.2579, 0.3845], ["Cl", "2i", 0.285, 0.8997, 0.6095], ["Cl", "2i", 0.4156, 0.7407, 0.9804]], "relaxed_in": "r²SCAN+U+rVV10 (U = 1.7 eV on Mn)", "starting_structure": "a calculated one from the Alexandria database"}, "values": {"band_gap_eV": 1.8, "gap_type": "indirect", "valence_top_at": "zone-boundary point k = (0, 0, 0.5)", "conduction_bottom_at": "near k = (0.43, −0.25, 0.26)", "least_direct_gap_eV": 1.89, "least_direct_gap_at": "zone-boundary point k = (0.5, 0, 0)", "sizes_of_the_largest_moments_within_atomic_spheres_μB": {"Mn": 3.75}}, "ground_state": {"method": "r²SCAN+U+rVV10", "program": "dft", "energy_above_hull_meV_per_atom": 70, "band_gap_eV": 0.81, "magnetic_order": "ferromagnetic", "kind_of_order_is_decided_in_this_method": false}, "notes_on_the_results": {"notes": ["Both edges belong to the majority spin.", "The remaining notes are on the crystal's structure and ground state.", "The magnetic order is undecided, since the lowest states are too close to rank with confidence."]}, "run_times": {"this_property": ["HSE06 single point with band energies (12 atoms, 24 k-points, bands at 6 k-points, spin-polarised): 58 s on 16 vCPUs (Intel Xeon)."]}}